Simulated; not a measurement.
{"formula": "Ca2PtIn", "space_group": "Amm2", "property": "relaxed structure and formation energy", "method": {"name": "r²SCAN", "program": "our DFT code", "known_error": "On alloys and other crystals with few anions or none in our tests, it missed measured formation enthalpies by 0.05 eV per atom and volumes by 1.5% on average. Its competing phases and elements may have used any of our builds. Put on one zero, their energies agreed within 0.13 meV per atom in nine of ten, but about one magnetic run in fifty ended in another state."}, "notes": ["A learned potential took the relaxation's first steps, and DFT finished it. No distortion of lower symmetry was looked for, except any that an order of spins or orbitals brings, so the crystal may be unstable against one.", "The values with spin–orbit coupling rest on a further run, with no atom moved. All the others leave it out. In our tests on six compounds, our DFT code and VASP differed by 0.01 eV per atom on average in the coupling's effect on the formation energy.", "The hull is built from a list of measured and predicted phases of these elements, in the same method. Most of those were relaxed by a learned potential and then loosely by DFT, which in a few left the potential's cell as it was.", "In our tests the cohesive energies of 22 transition metals missed by 0.4 eV per atom on average, and a compound carries its elements' errors in proportion.", "The states at the Fermi level are averaged over about 0.1 eV.", "A label such as Ca1 counts that element's sites, in the structure's order.", "The formation energy is relative to fcc Ca, fcc Pt and tetragonal In.", "Our list of phases has no other structure of this formula, so none was compared."], "values": {"formation_energy_eV_per_atom": -0.719, "energy_above_hull_meV_per_atom": 104, "cohesive_energy_eV_per_atom": 3.78, "band_gap_eV": 0.0, "states_at_fermi_level_per_eV_per_atom": 0.52, "unenhanced_sommerfeld_coefficient_mJ_per_K2_per_mol_of_atoms": 1.22, "density_g_per_cm3": 6.05, "volume_Å3_per_atom": 26.77, "magnetic_order": "none", "formation_energy_with_spin_orbit_eV_per_atom": -0.698, "band_gap_with_spin_orbit_eV": 0.0, "states_at_fermi_level_with_spin_orbit_per_eV_per_atom": 0.53, "dimensions_of_bonding": 3, "is_polar": true, "nearest_neighbours_Å": {"Pt–In": 2.7, "Ca–Pt": 3.12, "Ca–In": 3.16}, "neighbours": {"Ca1": "3 Pt (1 at 3.12 and 2 at 3.27 Å), 4 In at 3.24 Å and 6 Ca (4 at 3.87 and 2 at 3.96 Å)", "Ca2": "3 In (2 at 3.16 and 1 at 3.27 Å), 4 Pt at 3.20 Å and 6 Ca (4 at 3.87 and 2 at 3.96 Å)", "Pt": "2 In at 2.70 Å (111° apart) and 7 Ca (1 at 3.12, 4 at 3.20 and 2 at 3.27 Å)", "In": "2 Pt at 2.70 Å (111° apart) and 7 Ca (2 at 3.16, 4 at 3.24 and 1 at 3.27 Å)"}, "lowest_mixture_of_other_formulas": [{"formula": "Ca5Pt2In", "space_group": "I4/mcm", "share_of_atoms": 0.5, "formation_energy_eV_per_atom": -0.791, "structure_is_by_analogy": true}, {"formula": "CaPtIn", "space_group": "Pnma", "share_of_atoms": 0.375, "formation_energy_eV_per_atom": -0.944, "structure_is_from": "the Materials Project"}, {"formula": "CaIn", "space_group": "I4/mmm", "share_of_atoms": 0.125, "formation_energy_eV_per_atom": -0.586, "structure_is_from": "the Materials Project"}], "energy_above_that_mixture_meV_per_atom": 104}, "structure": {"cell": {"a": 4.46, "b": 4.295, "c": 11.178}, "sites": [["Ca", "2a", 0, 0, 0], ["Ca", "2b", 0.5, 0, 0.2922], ["Pt", "2a", 0, 0, 0.7211], ["In", "2b", 0.5, 0, 0.5848]], "relaxed_in": "r²SCAN", "before_relaxation": {"source": "a calculated one from the Alexandria database", "space_group": "Amm2", "cell": {"a": 4.556, "b": 4.215, "c": 11.23}, "sites": [["Ca", "2a", 0, 0, 0], ["Ca", "2b", 0.5, 0, 0.2926], ["Pt", "2a", 0, 0, 0.7192], ["In", "2b", 0.5, 0, 0.5826]]}}, "notes_on_the_results": {"notes": ["No lower state came from starting with parallel or opposed spins."]}, "run_times": {"relaxation_and_ground_state": ["The learned potential PET-MAD, first guess at the structure, which DFT may not use (4 atoms): 9 s on 4 vCPUs (Intel Xeon).", "Our DFT code, r²SCAN single point, 8 runs: from 9 s (4 atoms, 288 k-points, light settings) to 54 s (8 atoms, 144 k-points, spin-polarised, light settings) on 4 vCPUs (Intel Xeon), summing to 3.3 min.", "Our DFT code, r²SCAN single point (8 atoms, 144 k-points, spin-polarised, light settings): 18 s on 16 vCPUs (Intel Xeon).", "Our DFT code, r²SCAN relaxation (4 atoms, 420 k-points, 6 steps): 26 s on 4 vCPUs (Intel Xeon).", "Our DFT code, r²SCAN relaxation (4 atoms, 1,944 k-points, 6 steps): 29 s on 16 vCPUs (Intel Xeon).", "Our DFT code, r²SCAN single point with band energies (4 atoms, 400 k-points, bands at 351 k-points): 29 s on 4 vCPUs (Intel Xeon).", "Our DFT code, r²SCAN single point with density of states (4 atoms, 1,755 k-points): 16 s on 16 vCPUs (Intel Xeon).", "Our DFT code, r²SCAN+SOC single point with density of states (4 atoms, 1,755 k-points): 39 s on 16 vCPUs (Intel Xeon).", "Together these used 45 vCPU-minutes."]}}